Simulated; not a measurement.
{"material": "Er₃Si₅ on In₂AsP(110)", "family": "semiconductors under one contact", "design": {"semiconductor": "In2AsP", "face": "(110)", "contact": "Er3Si5"}, "name": "Er₃Si₅ on In₂AsP(110)", "semiconductor": "In2AsP", "semiconductor_face": "(110)", "contact": "Er3Si5", "contact_structure": "AlB₂ type with ordered vacancies", "contact_space_group": "P-62m", "spin": "none, so any magnetic order is left out", "terminating_element": null, "segregated_element": null, "method": "Periodic cells of alternating semiconductor and contact, each with two interfaces and its own orientation of the contact, which takes the strain. The learned potential PET-MAD chose each cell's endings and arrangement. Our DFT code then relaxed all but the semiconductor's middle in r²SCAN (PAW, 480 eV). A barrier joins r²SCAN's Fermi level to the bulk's HSE06 band edges through the electrostatic potential in that middle, with spin–orbit coupling in the valence edge. It and the interface energy are means of the cell's two interfaces. The interface energy is against the bulk semiconductor and the strained contact, whose strain energy is the learned potential's, at the chemical potentials given, which are in the middle of any range that is left free, and against the pure element for any added atoms. That with no reservoir has each cell at the potentials that favour it least, of those that the two crystals allow with the difference between the two mixed elements held as given. A relaxation has settled once its forces are under 0.12 eV/Å and the next step promises under 0.03 eV, or once they are under 0.35 eV/Å and two steps have gained under 0.03 eV.", "check_against_measurements": {"summary": "The calculated electron barriers were compared with 84 published values, for cleanly laid metals and a few silicides on 16 semiconductors, and their difference between two semiconductors under one contact was 0.42 eV off (root mean square), or 0.38 eV without two partly finished cases. Diamond, SiC, GaN and ZnO were then set aside, as their barriers had been 0.6 to 1.2 eV off in separate checks of changing the contact, and on the other eleven it was 0.30 eV off, against 0.58 eV for predicting none, with barriers that were 0.16 eV too low on average, and nearly 0.4 eV on ZnS, ZnTe and CdTe. The difference between two contacts on one III–V crystal was worse than predicting none, and so was that between two nitrides or other such compounds on Si or Ge. On Ge, counting a later comparison, six of the seven contacts that were calculated under 0.35 eV measure 0.49 to 0.60. The ordered alloys, InAs, GaSb, AlSb, AlP, BP, BAs, BeTe, CdSe, the polar faces of CdS, compound contacts on any of these but Si and Ge, hole barriers, interface energies and the effect of changing the face are unchecked.", "properties": {"electron barrier": {"bar": "missed, with an error in a change of 0.42 eV, against a bar of 0.40 and 1.50 for predicting no change, once two partly finished cases are counted", "least_change_taken_as_resolved": "0.45 eV"}}, "failed": {"a barrier's change between two contacts on one III–V crystal": "an error in a change of 0.22 eV, against a bar of 0.40 and 0.17 for predicting no change", "a barrier's change between two nitrides or other such compounds on Si or Ge": "an error in a change of 0.36 eV, against a bar of 0.40 and 0.26 for predicting no change"}}, "known_limit": "Where our DFT code holds a lanthanide's 4f shell in the core, it uses pslibrary's PAW files with an added f projector. That projector was set by agreement with VASP, so a repeat in VASP isn't wholly independent.", "notes": ["with one cell, the barrier is that of the arrangement found, and another search could give a different one", "arsenic's chemical potential is against its layers as r²SCAN relaxed them, which lie much further apart than in grey arsenic", "the 4f electrons of Er are held in the core, as for a trivalent atom", "every interface is clean and at 0 K; the search lets the outer 3 to 4 Å of each crystal mix, which for a reactive metal can take up most or all of the contact, as that may be only 11 Å thick", "the search is short and can miss the lowest arrangement, and the barriers have no image lowering or band bending", "the k-mesh is shifted to leave out the zone's centre, so states at a band's very edge aren't sampled; a negative barrier means that the Fermi level lies in the band, and its size is rough", "VASP supplied the band edges' small steps from the k-mesh to the true extrema, and the spin–orbit shift", "the learned potential was given Y in place of Er", "the two mixed elements' chemical potentials differ as the energies of formation of InAs and InP do, or as nearly as the contact allows", "In₂AsP is an ordered crystal, which stands for the alloy with equal parts"], "caution": "Some of these results are doubtful; see the notes after them.", "electron_barrier_eV": -0.37, "hole_barrier_eV": 1.12, "hse06_band_gap_eV": 0.75, "interface_energy_J_per_m2": 0.1, "interface_energy_with_no_reservoir_J_per_m2": 0.7, "values_are": "means over the cells", "cells_without_a_result": 0, "barrier_standard_error_eV": 0.14, "barrier_standard_error_is": "from the 0.14 eV by which such a contact's cells usually scatter", "chemical_potentials_against_the_elements_eV": {"In": -0.37, "As": -0.39, "P": -0.37, "Er": -0.93, "Si": -0.56}, "cells": [{"contact_face": "(11-20)", "contact_strains_percent": [6.2, 3.2], "area_angstrom2": 102.0, "formula": "As28Er32In53P27Si41", "electron_barrier_eV": -0.37, "hole_barrier_eV": 1.12, "interface_energy_J_per_m2": 0.1, "rough_electron_barriers_at_the_semiconductors_upper_and_lower_faces_from_the_field_in_its_middle_eV": [-0.27, -0.46], "k_mesh": [4, 2, 1], "largest_force_eV_per_angstrom": 0.092, "relaxation_settled": true, "thickest_mixed_layer_angstrom": 0.1, "contact_atoms": 73, "contact_atoms_over_3.6_angstrom_from_the_semiconductors": 50, "structure_from_the_learned_potential": {"lattice_angstrom": [[8.496, 0.0, 0.0], [0.0, 12.002, 0.0], [-0.023, 1.843, 44.151]], "species": ["Si", "Si", "Si", "Si", "Si", "Si", "Si", "Si", "Si", "Si", "Si", "Er", "Er", "Er", "Er", "Er", "Er", "In", "Er", "Er", "In", "In", "In", "As", "As", "As", "As", "P", "P", "P", "In", "In", "P", "In", "In", "As", "As", "In", "In", "In", "In", "As", "As", "P", "P", "P", "In", "In", "P", "In", "In", "As", "As", "As", "As", "In", "In", "In", "In", "In", "P", "In", "P", "In", "P", "In", "P", "As", "As", "As", "As", "In", "In", "In", "In", "In", "P", "In", "P", "In", "P", "In", "P", "As", "As", "As", "As", "In", "In", "In", "In", "In", "P", "In", "P", "In", "P", "In", "P", "In", "In", "In", "In", "As", "As", "As", "As", "In", "In", "P", "P", "P", "P", "In", "In", "In", "In", "As", "As", "In", "In", "As", "As", "In", "P", "P", "P", "Er", "Er", "Er", "Er", "Er", "Er", "Si", "Si", "Si", "Si", "Si", "Si", "Si", "Si", "Si", "Si", "Er", "Er", "Er", "Er", "Er", "Er", "Si", "Si", "Si", "Si", "Si", "Si", "Si", "Si", "Si", "Si", "Er", "Er", "Er", "Er", "Er", "Er", "Si", "Si", "Si", "Si", "Si", "Si", "Si", "Si", "Si", "Si", "Er", "Er", "Er", "Er", "Er", "Er"], "cartesian_positions_angstrom": [[6.386, 2.57, -18.793], [2.138, 2.563, -18.782], [2.141, 10.659, -18.642], [2.138, 6.601, -18.606], [6.39, 10.514, -18.546], [6.388, 6.788, -18.443], [6.388, 4.593, -17.419], [2.14, 4.56, -17.36], [6.389, 0.592, -17.216], [2.144, 8.629, -17.36], [2.139, 0.625, -17.169], [8.528, 10.577, -16.625], [4.249, 10.581, -16.624], [8.497, 2.662, -16.525], [4.277, 2.661, -16.525], [8.559, 6.532, -16.438], [4.214, 6.534, -16.438], [6.391, 8.462, -14.278], [2.14, 0.264, -14.245], [6.39, 0.242, -14.238], [2.136, 3.402, -14.148], [6.384, 3.371, -14.129], [2.144, 8.219, -14.099], [8.498, 4.963, -14.046], [4.271, 4.962, -14.046], [0.042, 10.41, -13.761], [4.24, 10.412, -13.762], [2.136, 1.597, -11.797], [6.384, 1.576, -11.79], [6.386, 7.579, -11.778], [8.492, 6.113, -11.654], [4.281, 6.111, -11.655], [2.14, 7.514, -11.593], [8.521, 0.052, -11.543], [4.249, 0.052, -11.543], [8.496, 4.483, -9.599], [4.27, 4.482, -9.599], [6.381, 8.946, -9.609], [2.134, 2.97, -9.556], [6.382, 2.947, -9.548], [2.132, 8.952, -9.514], [4.26, 10.497, -9.486], [8.503, 10.498, -9.485], [6.376, 7.508, -7.472], [2.128, 1.508, -7.454], [6.375, 1.5, -7.444], [8.49, 6.04, -7.434], [4.261, 6.039, -7.435], [2.129, 7.482, -7.425], [4.25, 0.075, -7.384], [8.499, 0.076, -7.384], [0.0, 10.502, -5.309], [0.0, 4.501, -5.309], [4.248, 10.502, -5.309], [4.248, 4.501, -5.309], [6.372, 8.954, -5.309], [6.372, 2.953, -5.309], [2.124, 8.954, -5.309], [2.124, 2.953, -5.309], [0.0, 0.047, -3.186], [6.372, 7.501, -3.186], [0.0, 6.048, -3.186], [6.372, 1.5, -3.186], [4.248, 0.047, -3.186], [2.124, 7.501, -3.186], [4.248, 6.048, -3.186], [2.124, 1.5, -3.186], [0.0, 10.502, -1.062], [0.0, 4.501, -1.062], [4.248, 10.502, -1.062], [4.248, 4.501, -1.062], [6.372, 8.954, -1.062], [6.372, 2.953, -1.062], [2.124, 8.954, -1.062], [2.124, 2.953, -1.062], [0.0, 0.047, 1.062], [6.372, 7.501, 1.062], [0.0, 6.048, 1.062], [6.372, 1.5, 1.062], [4.248, 0.047, 1.062], [2.124, 7.501, 1.062], [4.248, 6.048, 1.062], [2.124, 1.5, 1.062], [0.0, 10.502, 3.186], [0.0, 4.501, 3.186], [4.248, 10.502, 3.186], [4.248, 4.501, 3.186], [6.372, 8.954, 3.186], [6.372, 2.953, 3.186], [2.124, 8.954, 3.186], [2.124, 2.953, 3.186], [0.0, 0.047, 5.309], [6.372, 7.501, 5.309], [0.0, 6.048, 5.309], [6.372, 1.5, 5.309], [4.248, 0.047, 5.309], [2.124, 7.501, 5.309], [4.248, 6.048, 5.309], [2.124, 1.5, 5.309], [2.118, 9.062, 7.323], [6.367, 8.97, 7.393], [2.122, 2.916, 7.438], [6.369, 2.913, 7.435], [4.249, 4.482, 7.444], [8.492, 4.481, 7.444], [4.278, 10.533, 7.482], [8.457, 10.534, 7.483], [4.199, 6.174, 9.445], [0.03, 6.173, 9.444], [2.115, 7.668, 9.436], [2.116, 1.287, 9.487], [6.363, 7.558, 9.554], [6.363, 1.491, 9.633], [8.436, 11.936, 9.72], [4.288, 11.933, 9.72], [6.364, 3.362, 11.41], [2.118, 2.77, 11.485], [4.009, 4.632, 11.562], [0.224, 4.628, 11.562], [2.112, 8.994, 11.642], [6.361, 8.956, 11.688], [8.483, 10.53, 12.091], [4.239, 10.527, 12.092], [2.112, 6.363, 12.844], [6.363, 6.703, 13.543], [6.358, 2.021, 13.638], [2.113, 2.285, 13.966], [4.314, 4.38, 14.455], [8.411, 4.383, 14.457], [4.185, 0.414, 14.501], [0.038, 0.415, 14.501], [4.292, 8.48, 14.582], [8.429, 8.482, 14.583], [6.361, 10.431, 15.48], [2.113, 10.424, 15.49], [2.115, 6.366, 15.507], [6.364, 6.243, 15.787], [6.364, 2.735, 15.83], [2.118, 4.168, 16.552], [2.115, 0.505, 16.749], [2.117, 8.438, 16.79], [6.364, 0.469, 16.75], [6.364, 8.441, 16.816], [4.226, 10.464, 17.779], [0.003, 10.464, 17.781], [4.197, 6.488, 17.837], [8.528, 6.491, 17.84], [4.204, 2.377, 17.87], [8.52, 2.376, 17.871], [6.363, 4.45, 18.57], [2.115, 4.485, 18.904], [6.364, 8.78, 19.157], [2.117, 8.841, 19.179], [6.366, 0.153, 19.106], [2.118, 0.121, 19.136], [6.364, 6.453, 19.992], [2.116, 6.545, 20.062], [6.364, 2.455, 19.983], [2.117, 2.391, 20.052], [4.265, 4.462, 21.055], [8.46, 4.462, 21.054], [4.258, 0.54, 21.154], [8.469, 0.541, 21.154], [4.261, 8.352, 21.183], [8.465, 8.352, 21.184], [6.366, 10.444, 21.857], [2.118, 10.436, 21.769], [6.365, 2.711, 22.364], [2.116, 2.821, 22.416], [6.365, 6.214, 22.386], [2.117, 6.114, 22.431], [6.365, 0.448, 23.262], [2.116, 0.475, 23.182], [6.361, 8.486, 23.326], [2.114, 8.459, 23.218], [4.212, 10.462, 24.342], [8.516, 10.462, 24.341], [4.254, 6.496, 24.504], [8.473, 6.498, 24.504], [4.263, 2.421, 24.471], [8.466, 2.42, 24.472]]}, "structure_relaxed_in_r2scan": {"lattice_angstrom": [[8.496, 0.0, 0.0], [0.0, 12.002, 0.0], [-0.02, 1.868, 43.911]], "species": ["Si", "Si", "Si", "Si", "Si", "Si", "Si", "Si", "Si", "Si", "Si", "Er", "Er", "Er", "Er", "Er", "Er", "In", "Er", "Er", "In", "In", "In", "As", "As", "As", "As", "P", "P", "P", "In", "In", "P", "In", "In", "As", "As", "In", "In", "In", "In", "As", "As", "P", "P", "P", "In", "In", "P", "In", "In", "As", "As", "As", "As", "In", "In", "In", "In", "In", "P", "In", "P", "In", "P", "In", "P", "As", "As", "As", "As", "In", "In", "In", "In", "In", "P", "In", "P", "In", "P", "In", "P", "As", "As", "As", "As", "In", "In", "In", "In", "In", "P", "In", "P", "In", "P", "In", "P", "In", "In", "In", "In", "As", "As", "As", "As", "In", "In", "P", "P", "P", "P", "In", "In", "In", "In", "As", "As", "In", "In", "As", "As", "In", "P", "P", "P", "Er", "Er", "Er", "Er", "Er", "Er", "Si", "Si", "Si", "Si", "Si", "Si", "Si", "Si", "Si", "Si", "Er", "Er", "Er", "Er", "Er", "Er", "Si", "Si", "Si", "Si", "Si", "Si", "Si", "Si", "Si", "Si", "Er", "Er", "Er", "Er", "Er", "Er", "Si", "Si", "Si", "Si", "Si", "Si", "Si", "Si", "Si", "Si", "Er", "Er", "Er", "Er", "Er", "Er"], "cartesian_positions_angstrom": [[6.382, 2.559, -18.761], [2.134, 2.561, -18.777], [2.134, 10.67, -18.572], [2.135, 6.603, -18.499], [6.382, 10.457, -18.406], [6.383, 6.737, -18.341], [6.382, 4.55, -17.323], [2.134, 4.516, -17.331], [6.382, 0.584, -17.203], [2.134, 8.639, -17.305], [2.134, 0.662, -17.196], [8.578, 10.657, -16.598], [4.186, 10.657, -16.598], [8.494, 2.632, -16.563], [4.271, 2.632, -16.563], [8.605, 6.524, -16.436], [4.16, 6.524, -16.436], [6.381, 8.443, -14.306], [2.133, 0.297, -14.24], [6.381, 0.288, -14.232], [2.133, 3.401, -14.206], [6.382, 3.375, -14.206], [2.134, 8.272, -14.127], [8.493, 4.984, -14.047], [4.269, 4.984, -14.047], [0.019, 10.475, -13.784], [4.246, 10.475, -13.783], [2.131, 1.573, -11.804], [6.38, 1.564, -11.802], [6.379, 7.584, -11.762], [8.494, 6.125, -11.677], [4.265, 6.125, -11.677], [2.131, 7.536, -11.589], [8.508, 0.056, -11.562], [4.251, 0.057, -11.562], [8.491, 4.493, -9.607], [4.264, 4.493, -9.607], [6.377, 8.943, -9.609], [2.129, 2.971, -9.585], [6.377, 2.95, -9.578], [2.129, 8.957, -9.514], [4.257, 10.496, -9.495], [8.497, 10.496, -9.495], [6.375, 7.503, -7.458], [2.127, 1.517, -7.454], [6.375, 1.512, -7.445], [8.492, 6.032, -7.452], [4.258, 6.032, -7.452], [2.127, 7.482, -7.413], [4.252, 0.072, -7.407], [8.498, 0.072, -7.407], [0.0, 10.502, -5.309], [0.0, 4.501, -5.309], [4.248, 10.502, -5.309], [4.248, 4.501, -5.309], [6.372, 8.954, -5.309], [6.372, 2.953, -5.309], [2.124, 8.954, -5.309], [2.124, 2.953, -5.309], [0.0, 0.047, -3.186], [6.372, 7.501, -3.186], [0.0, 6.048, -3.186], [6.372, 1.5, -3.186], [4.248, 0.047, -3.186], [2.124, 7.501, -3.186], [4.248, 6.048, -3.186], [2.124, 1.5, -3.186], [0.0, 10.502, -1.062], [0.0, 4.501, -1.062], [4.248, 10.502, -1.062], [4.248, 4.501, -1.062], [6.372, 8.954, -1.062], [6.372, 2.953, -1.062], [2.124, 8.954, -1.062], [2.124, 2.953, -1.062], [0.0, 0.047, 1.062], [6.372, 7.501, 1.062], [0.0, 6.048, 1.062], [6.372, 1.5, 1.062], [4.248, 0.047, 1.062], [2.124, 7.501, 1.062], [4.248, 6.048, 1.062], [2.124, 1.5, 1.062], [0.0, 10.502, 3.186], [0.0, 4.501, 3.186], [4.248, 10.502, 3.186], [4.248, 4.501, 3.186], [6.372, 8.954, 3.186], [6.372, 2.953, 3.186], [2.124, 8.954, 3.186], [2.124, 2.953, 3.186], [0.0, 0.047, 5.309], [6.372, 7.501, 5.309], [0.0, 6.048, 5.309], [6.372, 1.5, 5.309], [4.248, 0.047, 5.309], [2.124, 7.501, 5.309], [4.248, 6.048, 5.309], [2.124, 1.5, 5.309], [2.121, 9.045, 7.358], [6.369, 8.971, 7.421], [2.121, 2.91, 7.472], [6.369, 2.91, 7.463], [4.245, 4.492, 7.459], [8.493, 4.491, 7.459], [4.272, 10.537, 7.481], [8.465, 10.537, 7.481], [4.209, 6.165, 9.505], [0.028, 6.165, 9.505], [2.118, 7.658, 9.474], [2.119, 1.301, 9.522], [6.366, 7.568, 9.578], [6.366, 1.458, 9.615], [8.45, 11.918, 9.759], [4.283, 11.918, 9.759], [6.365, 3.297, 11.446], [2.117, 2.83, 11.521], [4.061, 4.636, 11.627], [0.173, 4.636, 11.627], [2.116, 8.991, 11.714], [6.364, 8.943, 11.768], [8.486, 10.546, 12.13], [4.243, 10.545, 12.13], [2.116, 6.365, 12.878], [6.363, 6.795, 13.55], [6.362, 1.919, 13.606], [2.115, 2.256, 14.003], [4.295, 4.387, 14.519], [8.431, 4.388, 14.52], [4.204, 0.425, 14.542], [0.025, 0.425, 14.543], [4.314, 8.474, 14.676], [8.412, 8.474, 14.676], [6.362, 10.421, 15.499], [2.115, 10.424, 15.493], [2.115, 6.453, 15.504], [6.363, 6.227, 15.792], [6.363, 2.745, 15.777], [2.115, 4.3, 16.558], [2.114, 0.51, 16.758], [2.115, 8.467, 16.843], [6.362, 0.482, 16.731], [6.363, 8.429, 16.82], [4.236, 10.461, 17.768], [-0.007, 10.461, 17.768], [4.178, 6.528, 17.826], [8.547, 6.528, 17.826], [4.207, 2.385, 17.805], [8.518, 2.385, 17.805], [6.362, 4.493, 18.549], [2.114, 4.512, 18.898], [6.363, 8.821, 19.135], [2.115, 8.976, 19.239], [6.362, 0.134, 19.065], [2.114, 0.058, 19.117], [6.363, 6.483, 19.938], [2.115, 6.625, 19.971], [6.363, 2.45, 19.888], [2.115, 2.361, 19.907], [4.258, 4.476, 20.95], [8.466, 4.476, 20.95], [4.269, 0.581, 21.063], [8.456, 0.581, 21.063], [4.273, 8.347, 21.128], [8.452, 8.347, 21.128], [6.363, 10.467, 21.783], [2.115, 10.443, 21.615], [6.362, 2.708, 22.248], [2.114, 2.736, 22.241], [6.362, 6.227, 22.305], [2.114, 6.198, 22.303], [6.362, 0.463, 23.164], [2.115, 0.463, 23.031], [6.362, 8.499, 23.218], [2.115, 8.491, 23.088], [4.178, 10.468, 24.215], [8.547, 10.468, 24.215], [4.243, 6.586, 24.372], [8.482, 6.586, 24.372], [4.247, 2.387, 24.325], [8.478, 2.387, 24.325]]}}], "notes_on_the_results": {"notes": ["at electron barriers under 0.10 eV the Fermi level is inside r²SCAN's own conduction band, whose electrons may hold the barrier up", "the search could add or remove atoms at the chemical potentials given, as if from a reservoir, and the interface energy includes what that gained; had the two crystals been their only source, with pure elements left over or the alloy's proportions shifted, the same cells would give 0.70 J/m², or less if those elements reacted in turn"]}, "run_times": ["structure search with the learned potential PET-MAD (181 atoms): 1,518 s on 16 vCPUs (AMD EPYC).", "r²SCAN relaxation in our DFT code (181 atoms): 479 s on 16 vCPUs (Intel Xeon).", "r²SCAN single point in our DFT code (181 atoms): 262 s on 60 vCPUs (AMD EPYC)."]}